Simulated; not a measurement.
{"title": "HCl breaking the last Si–N back bond of (*N)SiF₃, on β-Si₃N₄(0001) with 6.0 OH and 6.0 NH per nm² (after 2 HF)", "sort": "cleavage of the last back bond", "process": "chemical etching, by neutral molecules or atoms in a vacuum, with no ions, light or solvent", "equation": "(*N)SiF₃ + HCl(g) → *NH + SiClF₃(g)", "notation": "A star marks an atom that is bound to the rest of the solid, a dot a dangling bond, and (g) one molecule or atom in the gas.", "surface": "β-Si₃N₄(0001) with 6.0 OH and 6.0 NH per nm². On the reacting Si atom, F took the place of OH. The surface had already been through (*N)₂(*NH)SiF + HF(g) → (*N)₂SiF₂···*NH₂. Then came (*N)₂SiF₂ + HF(g) → (*N)SiF₃ + *NH. Each earlier step gave the lowest such product that a search found, whatever its barrier.", "molecules": ["HCl, hydrogen chloride"], "series": [{"series": "A molecule breaks one of a surface atom's bonds (the proton's relay: none; the surface: β-Si₃N₄(0001) with 6.0 OH and 6.0 NH per nm²; the site: 1; the bond: to *N (a back bond); the atom's end groups: F₃; the atom's bonds to the solid: 1; the earlier steps: 2 × HF)", "what_changes": "the etchant", "here": "HCl"}, {"series": "A molecule breaks one of a surface atom's bonds (the etchant: HCl; the proton's relay: none; the atom's end groups: F₃; the atom's bonds to the solid: 1; the earlier steps: 2 × HF; the kind of bond: one to the solid)", "what_changes": "the surface and its site", "here": "β-Si₃N₄(0001) with 6.0 OH and 6.0 NH per nm²; site 1; (*N)SiF₃; bond to *N (a back bond)"}, {"series": "A molecule breaks one of a surface atom's bonds (the etchant: HCl; the proton's relay: none; the surface: β-Si₃N₄(0001) with 6.0 OH and 6.0 NH per nm²; the site: 1; the atom's end groups at first: F; the kind of bond: one to the solid; the earlier steps' gas: HF)", "what_changes": "the number of earlier steps on that atom, and where an atom has unlike bonds the one that breaks", "here": "2, (*N)SiF₃, bond to *N (a back bond)"}], "method": {"slab": "The slab was cut from the bulk crystal, with five atomic planes. Its lowest layers are held at the bulk's places, and their cut bonds are capped with H. Its top was annealed with the learned potential PET-MAD-S 1.6, and r²SCAN+rVV10 then chose among several forms. For this record DFT relaxed all but the 60 held atoms of the slab's 153 (Si₄₅N₆₀H₃₇O₈F₃), in a periodic cell of 13.16 by 13.16 Å at 120° (1.50 nm²) that is 25 Å high. The cell's sides and the held atoms' places were set beforehand, with our DFT code, another plane-wave PAW code.", "dft": "Plane-wave PAW DFT in VASP 6.6.1, with a cutoff of 500 eV, the Γ point alone, Gaussian smearing of 0.01 eV and a dipole correction. Each gas is one molecule in a box, at the same cutoff. The PAW datasets are VASP's Cl_h, F_GW_new, H_GW, N_GW_new, O_GW_new and Si, whose projectors are applied in real space on slabs. Structures were converged on r²SCAN+rVV10's own forces, to 0.03 eV/Å unless a doubt says otherwise, by our optimiser, in which a learned potential only chooses the next point. Each energy is then a single point from a fresh start, with its total moment held at a whole number. Where a closed shell on a slab had orbitals that polarise easily, or a narrow gap, a start with opposed moments was tried too, and a triplet if that won, if the gap was narrow or, in r²SCAN+rVV10, if one atom had filled and empty levels close together. A molecule with a small gap was tried at other total moments. Other methods began from r²SCAN+rVV10's moments, and on a slab kept an open shell's total. The lowest state is given, and that search can miss a lower one. The values in HSE06-D3(BJ), rev-vdW-DF2 and RPBE are such single points on r²SCAN+rVV10's structures, and not those methods' own minima or saddles. RPBE has no dispersion term, so can put a state that dispersion binds, as it does a large adsorbed molecule, far too high. Short launches in RPBE start each run, seed its spins, and print the charges of r²SCAN+rVV10's orbitals, which they then hold still. Their energies and forces, of which VASP can warn, aren't used. HSE06's exact exchange is on VASP's coarser grid (PRECFOCK = Fast), which by an estimate puts about 1% of such cases off by 0.02 to 0.05 eV, or over 10% of a small value.", "search": "Paths were searched with the potential PET-MAD (PET-MAD-S 1.6, learned from r²SCAN without spin), with D3(BJ) added. From 1 choice of reacting atoms it relaxed 155 poses with the bonds half made, tried to climb from 5 of them to saddles, and drove the bonds from 16 other starts, and found 7 paths, repeats included. 5 of the lowest paths were then tried in DFT. The record gives one that runs downhill from the gas if there is one, and otherwise the lowest, preferring those without side reactions. Each saddle has a negative curvature in DFT, and was followed down on both sides. A lower path, or another reaction altogether, may exist. Any barrier between the gas and the path's start wasn't searched for in DFT. Beside those counts, a second search from 26 new starts, with another learned potential, offered DFT two further paths. The lowest product was also sought by a second search, from new starts. Adsorbed forms were then sought again, by 113 relaxations on PET-MAD, this time also keeping those in which a proton passes to a base. Some began on the nearby NH₂ groups, which was only tried for hydrogen halides. DFT relaxed 3 of the new forms, which gave the adsorbed complex.", "clusters": "A value “on a cluster” is the slab's in HSE06-D3(BJ), plus the named method's less HSE06-D3(BJ)'s on H15ClF3N3OSi5, which is cut from each structure around the reacting atoms, with H on its 11 cut bonds. A gas is its own cluster. Those runs are PySCF's, all-electron and scalar-relativistic (X2C), with density fitting and no counterpoise correction. The functionals are in x2c-TZVPPall with added diffuse functions, and the VV10 and rVV10 terms are evaluated on densities that were converged without them. Whatever the cluster leaves out, such as most of a molecule's binding by dispersion, stays the hybrid's. As a test of the cut, the change from r²SCAN+rVV10 to HSE06-D3(BJ) in the barrier differs by 0.01 eV between cluster and slab, or 1% of that value. In six steps of deposition, ωB97M-V's values on a cluster lay a mean 0.07 eV (6%) from its values on the whole slab in our DFT code, mostly binding more, and 0.19 eV (25%) for one adsorption.", "zero_point_terms": "They are harmonic, from the vibrations of 9 atoms at and around the reacting bonds, with all the others held. DFT's are from central differences of 0.03 Å, which soften the turning of an X–H, so that a free H₂'s or HF's reads up to about 200i cm⁻¹. "}, "known_errors": ["Where 17 saddles from the same search were set against experiments, mostly for small molecules on silicon and metals, r²SCAN+rVV10's energy from the gas was off by 0.38 eV on average (70% of their mean size), and too low in 16. Against seven measured activation energies of eliminations from silanes, halodisilanes and germanes in the gas, r²SCAN+rVV10 with zero-point terms was off by 0.18 eV on average (8%), and missed our mark on the changes between like reactions (0.28 eV off, or about 100% of their mean size). On those molecules ωB97M-V (7%) and CCSD(T) (5%) met our marks. The highest step of one atom's removal didn't predict the measured activation energies of eight whole etches of Si and SiO₂, and missed our mark. Three of those, all by halogens or their atoms, had a stage for which no path to a stable product was found, and the other five were off by 0.8 eV on average (about 80%). These checks, and any counts of repeated searches, are from calculations in our DFT code, another code. The quickest 26 of 28 steps that were searched afresh in both codes had the same sort of outcome, though in one a search found only a part of the path. Their r²SCAN+rVV10 barriers and other energies differed by a mean 0.018 eV (under 2%), and by at most 0.05 eV but for two reaction energies (0.13 and 0.28 eV), whose searches probably found different products. The other 2 weren't compared.", "In a random 44 steps with a whole barrier, a harder search from another seed moved that by a mean 0.04 eV (3%), and lowered no highest saddle by over 0.05 eV, but in two it found only a barrier 0.3 or 0.5 eV (5 or 48%) higher. Of eight with a partial or stray path, it lowered one by 1.05 eV (75% of those barriers' mean). Of 11 with no barrier, it gave a saddle in one. ", "Energies are electronic ones, extrapolated to no smearing, with no zero-point, thermal or entropy terms and no spin–orbit coupling. They hold for this slab and coverage, and the slab's size wasn't varied for this case.", "A lower adsorbed form may still lie nearby. ", "A surface that earlier steps prepared may not be in its lowest form. "], "doubts": ["Some of these results are doubtful; see the notes after them."], "reacting_bonds": {"mechanism_searched": "The reacting Si atom gains Cl, and the N atom from which it parts gains H.", "site_and_mechanism": "directly", "bonds_to_form": ["Si85–Cl154", "N94–H155"], "bonds_to_break": ["Cl154–H155", "Si85–N94"]}, "outcome": "Two saddles were found on the path.", "values": [{"quantity": "barrier", "definition": "The energy of saddle 1 less that of the adsorbed complex. It's the path's largest rise from a minimum to a later saddle. The path itself starts 0.49 eV above the latter, and no barrier between those two was calculated.", "eV": {"r²SCAN+rVV10": 1.51, "HSE06-D3(BJ)": 1.54, "rev-vdW-DF2": 1.39, "RPBE": 1.4, "ωB97M-V on a cluster": 1.59}}, {"quantity": "saddle's energy from the gas", "definition": "The energy of saddle 1 less that of the reactants apart. It's negative where the saddle lies below the gas's level.", "eV": {"r²SCAN+rVV10": 0.56, "HSE06-D3(BJ)": 0.65, "rev-vdW-DF2": 0.58, "RPBE": 1.21, "ωB97M-V on a cluster": 0.77}}, {"quantity": "reverse barrier", "definition": "The energy of saddle 1 less that of the path's end. It's the largest such rise on the way back from the path's end.", "eV": {"r²SCAN+rVV10": 1.07, "HSE06-D3(BJ)": 1.17, "rev-vdW-DF2": 1.08, "RPBE": 1.78, "ωB97M-V on a cluster": 1.23}}, {"quantity": "adsorption energy", "definition": "The energy of the adsorbed complex less that of the reactants apart. It's negative where the gas binds, and includes a proton's move to a base. Only places near the reacting sites were searched.", "eV": {"r²SCAN+rVV10": -0.95, "HSE06-D3(BJ)": -0.89, "rev-vdW-DF2": -0.81, "RPBE": -0.19, "ωB97M-V on a cluster": -0.82}}, {"quantity": "reaction energy", "definition": "The energy of the products apart less that of the reactants apart. It's negative where the step releases energy. The surface after was relaxed from this path's end, and may not be in its lowest form.", "eV": {"r²SCAN+rVV10": -0.18, "HSE06-D3(BJ)": -0.19, "rev-vdW-DF2": -0.24, "RPBE": -0.72, "ωB97M-V on a cluster": -0.14}}, {"quantity": "reaction energy before anything leaves", "definition": "The energy of the path's end less that of the reactants apart.", "eV": {"r²SCAN+rVV10": -0.51, "HSE06-D3(BJ)": -0.52, "rev-vdW-DF2": -0.5, "RPBE": -0.57, "ωB97M-V on a cluster": -0.46}}, {"quantity": "desorption energy of what leaves", "definition": "The energy of the products apart less that of the path's end. It includes the surface's relaxation afterwards, and no barrier to it was searched for.", "eV": {"r²SCAN+rVV10": 0.32, "HSE06-D3(BJ)": 0.33, "rev-vdW-DF2": 0.26, "RPBE": -0.15, "ωB97M-V on a cluster": 0.31}}], "notes": ["In the adsorbed complex a proton is already shared or has passed to a base, and no other bond has changed. That is the lowest state found before the highest saddle.", "The search met a form of the surface 0.10 eV below the one that it began from, and energies count from the lower. A state that doesn't share that form may be too high by about as much.", "A separate search over sites and conformers found no product of this equation alone that lies more than 0.05 eV below this path's."], "states": {"about": "All of these are r²SCAN+rVV10's, unless a key names another method. An atom's number is its place in the cell, and a bonded neighbour is any atom within about 1.3 times the sum of the covalent radii, which at a saddle can be a mere contact. Energies count from the surface before the step, with any arriving gas far away. An imaginary wavenumber is from DFT's curvature along a direction that the optimiser's model gave, so its size is roughly a lower limit. Stiff vibrations are the harmonic ones above 1300 cm⁻¹, of the atoms around the reacting bonds alone. A slab's gap and edges are those of the whole thin slab at its k-points, surface states and underside included, so they aren't the material's own. Where a molecule has no bound empty level, its LUMO is a state of its box. The dipole is the whole cell's, and is positive where its positive end is on top. Bader's charges are from VASP's smooth valence density, in basins that critic2 found, and in tests lay up to 0.23 e from those of our DFT code (about 6% of Si's, and 10% of H's). ", "in_order": [{"state": "the surface before the step", "is": "a minimum", "lengths_Å": {"Si85–N94": 1.71}, "bonded_neighbours_Å": {"Si85": "F149 1.57, F150 1.57, F152 1.59, N94 1.71", "N94": "Si85 1.71, Si91 1.75, Si88 1.77"}, "bader_charges_e": {"Si85": 3.24, "N94": -2.3}, "gap_eV": {"r²SCAN+rVV10": 4.61, "HSE06-D3(BJ)": 5.02}, "band_edges_from_the_vacuum_eV": {"r²SCAN+rVV10": {"highest_filled": -6.73, "lowest_empty": -2.12}, "HSE06-D3(BJ)": {"highest_filled": -7.38, "lowest_empty": -2.36}}, "dipole_e_Å": -1.31}, {"state": "the arriving gas", "is": "a molecule of HCl", "lengths_Å": {"Cl154–H155": 1.28}, "stiff_vibrations_per_cm": [2979], "bonded_neighbours_Å": {"Cl154": "H155 1.28", "H155": "Cl154 1.28"}, "bader_charges_e": {"Cl154": -0.3, "H155": 0.3}, "homo_lumo_gap_eV": {"r²SCAN+rVV10": 7.79, "HSE06-D3(BJ)": 8.3}}, {"state": "the adsorbed complex", "is": "a minimum off the path, the lowest that was found before the step's heavy atoms react, which may lie at another site", "energy_eV": -0.95, "lengths_Å": {"Cl154–H155": 2.18, "H155–O138": 0.98, "Cl154–H146": 2.03}, "stiff_vibrations_per_cm": [3399], "bonded_neighbours_Å": {"O138": "H155 0.98, Si89 1.62", "H146": "O143 0.99", "Cl154": "none", "H155": "O138 0.98"}, "bader_charges_e": {"O138": -1.52, "H146": 0.68, "Cl154": -0.73, "H155": 0.69, "sum over the atoms from the gas": -0.04}, "gap_eV": {"r²SCAN+rVV10": 4.63, "HSE06-D3(BJ)": 5.0}, "dipole_e_Å": -1.43, "other_bonds_since_the_reactants": "N99–H141 and O138–H155 formed, and O138–H141 parted"}, {"state": "the path's start", "is": "a minimum", "energy_eV": -0.45, "lengths_Å": {"Si85–Cl154": 5.14, "N94–H155": 5.69, "Cl154–H155": 1.34, "Si85–N94": 1.71}, "stiff_vibrations_per_cm": [2198], "bonded_neighbours_Å": {"Si85": "F149 1.57, F150 1.57, F152 1.59, N94 1.71", "N94": "Si85 1.71, Si91 1.75, Si88 1.77", "Cl154": "H155 1.34", "H155": "Cl154 1.34"}, "bader_charges_e": {"Si85": 3.24, "N94": -2.3, "Cl154": -0.45, "H155": 0.43, "sum over the atoms from the gas": -0.02}, "gap_eV": {"r²SCAN+rVV10": 4.61, "HSE06-D3(BJ)": 5.01}, "dipole_e_Å": -1.41}, {"state": "saddle 1", "is": "a saddle", "energy_eV": 0.56, "lengths_Å": {"Si85–Cl154": 3.15, "N94–H155": 1.46, "Cl154–H155": 1.47, "Si85–N94": 1.78}, "angles_deg": {"H155–Cl154–Si85": 40, "N94–Si85–Cl154": 66, "Cl154–H155–N94": 165, "Si85–N94–H155": 87}, "imaginary_wavenumber_per_cm": 461, "bonded_neighbours_Å": {"Si85": "F152 1.57, F150 1.57, F149 1.58, N94 1.78", "N94": "Si85 1.78, Si88 1.82, Si91 1.82", "Cl154": "H155 1.47", "H155": "Cl154 1.47"}, "bader_charges_e": {"Si85": 3.23, "N94": -2.18, "Cl154": -0.54, "H155": 0.41}, "gap_eV": {"r²SCAN+rVV10": 4.61, "HSE06-D3(BJ)": 5.02}, "dipole_e_Å": -1.42}, {"state": "intermediate 1", "is": "a minimum", "energy_eV": 0.21, "lengths_Å": {"Si85–Cl154": 2.98, "N94–H155": 1.04, "Cl154–H155": 2.24, "Si85–N94": 1.83}}, {"state": "intermediate 2", "is": "a minimum", "energy_eV": 0.17, "lengths_Å": {"Si85–Cl154": 2.39, "N94–H155": 1.03, "Cl154–H155": 2.45, "Si85–N94": 1.91}}, {"state": "saddle 2", "is": "a saddle", "energy_eV": 0.33, "lengths_Å": {"Si85–Cl154": 2.17, "N94–H155": 1.02, "Cl154–H155": 2.75, "Si85–N94": 2.14}, "angles_deg": {"H155–Cl154–Si85": 61, "N94–Si85–Cl154": 86, "Cl154–H155–N94": 90, "Si85–N94–H155": 101}, "stiff_vibrations_per_cm": [3347], "bonded_neighbours_Å": {"Si85": "F150 1.59, F152 1.60, F149 1.61, N94 2.14, Cl154 2.17", "N94": "H155 1.02, Si91 1.80, Si88 1.81, Si85 2.14", "Cl154": "Si85 2.17", "H155": "N94 1.02"}, "bader_charges_e": {"Si85": 3.17, "N94": -2.01, "Cl154": -0.74, "H155": 0.48}, "gap_eV": {"r²SCAN+rVV10": 4.65, "HSE06-D3(BJ)": 5.02}, "dipole_e_Å": -1.63}, {"state": "the path's end", "is": "a minimum", "energy_eV": -0.51, "lengths_Å": {"Si85–Cl154": 2.0, "N94–H155": 1.01, "Cl154–H155": 3.65, "Si85–N94": 3.71}, "stiff_vibrations_per_cm": [3546], "bonded_neighbours_Å": {"Si85": "F149 1.56, F152 1.56, F150 1.58, Cl154 2.00", "N94": "H155 1.01, Si91 1.71, Si88 1.71", "Cl154": "Si85 2.00", "H155": "N94 1.01"}, "bader_charges_e": {"Si85": 3.21, "N94": -1.99, "Cl154": -0.73, "H155": 0.45}, "gap_eV": {"r²SCAN+rVV10": 4.65, "HSE06-D3(BJ)": 5.02}, "dipole_e_Å": -0.98}, {"state": "the surface after the step", "is": "a minimum", "lengths_Å": {"N94–H155": 1.02}, "stiff_vibrations_per_cm": [3507], "bonded_neighbours_Å": {"N94": "H155 1.02, Si91 1.72, Si88 1.72", "H155": "N94 1.02"}, "bader_charges_e": {"N94": -1.97, "H155": 0.43}, "gap_eV": {"r²SCAN+rVV10": 4.64, "HSE06-D3(BJ)": 5.02}, "band_edges_from_the_vacuum_eV": {"r²SCAN+rVV10": {"highest_filled": -6.43, "lowest_empty": -1.79}, "HSE06-D3(BJ)": {"highest_filled": -7.07, "lowest_empty": -2.05}}, "dipole_e_Å": -1.06}, {"state": "the leaving gas", "is": "a molecule of SiClF₃", "lengths_Å": {"Si85–Cl154": 2.0}, "bonded_neighbours_Å": {"Si85": "F150 1.57, F149 1.57, F152 1.57, Cl154 2.00", "Cl154": "Si85 2.00"}, "bader_charges_e": {"Si85": 3.22, "Cl154": -0.74}, "homo_lumo_gap_eV": {"r²SCAN+rVV10": 8.68, "HSE06-D3(BJ)": 9.22}}]}, "structures": {"about": "Positions in Å of the reacting groups and the atoms that hold them, with the vacuum along +z. The minima and saddles are r²SCAN+rVV10's. The slab is periodic in its plane, so two bonded atoms may be printed a cell apart.", "the path's start": "Si85 2.12 3.48 15.20; Si88 3.96 4.05 13.06; Si91 1.17 5.22 13.06; N94 2.26 3.95 13.56; F149 2.29 4.62 16.25; F150 0.78 2.72 15.53; F152 3.25 2.40 15.48; Cl154 -0.92 -0.49 16.39; H155 -1.60 0.26 15.52", "saddle 1": "Si85 2.40 4.43 15.57; Si88 4.00 4.07 13.10; Si91 1.15 5.24 13.08; N94 2.33 4.07 13.82; F149 2.54 5.98 15.80; F150 1.10 3.94 16.30; F152 3.57 3.68 16.29; Cl154 2.08 1.37 14.88; H155 2.09 2.68 14.21", "saddle 2": "Si85 2.10 3.71 15.70; Si88 3.92 4.05 13.05; Si91 1.10 5.33 13.10; N94 2.19 3.97 13.59; F149 2.29 5.31 15.68; F150 0.55 3.36 15.75; F152 2.63 3.58 17.20; Cl154 2.81 1.69 15.33; H155 1.71 3.13 13.26", "the path's end": "Si85 2.26 3.37 16.96; Si88 3.95 4.04 13.05; Si91 1.16 5.19 13.03; N94 2.26 3.91 13.29; F149 2.32 4.90 16.63; F150 1.31 2.66 15.91; F152 1.64 3.18 18.38; Cl154 4.07 2.53 16.85; H155 1.96 3.20 13.94"}, "notes_on_the_results": {"doubts": ["The crystal's own narrow channels run straight through the slab, to its held back. Its lowest empty level lies at its back.", "The path's start lies 0.49 eV above the adsorbed complex. No path up to it was converged, so a higher saddle may lie there.", "By the adsorbed complex, O138–H141 parted too. The equation doesn't show that, and the energies include it."]}, "run_times": ["search for the lowest product with the learned potential PET-MAD and D3(BJ), 4 runs (151 to 155 atoms): 343 to 839 s each on 16 vCPUs (AMD EPYC, Intel Xeon).", "relaxations with the learned potential PET-MAD and D3(BJ) (153 atoms): 761 s on 8 vCPUs (AMD EPYC).", "search for the step's paths with the learned potential PET-MAD and D3(BJ) (155 atoms): 6,495 s on 16 vCPUs (AMD EPYC).", "starts for a second search with the learned potential PET-MAD and D3(BJ) (155 atoms): 714 s on 8 vCPUs (AMD EPYC).", "searches for saddles and their ends with a learned potential, and not DFT (155 atoms): 255 s on one shared H100.", "single points on a second search's paths with the learned potential PET-MAD and D3(BJ) (155 atoms): 198 s on 4 vCPUs (Intel Xeon).", "first guesses at the step's saddles with the learned potential PET-MAD and D3(BJ) (155 atoms): 624 s on 16 vCPUs (AMD EPYC).", "relaxations with a learned potential, and not DFT (150 atoms): 32 s on one shared H100.", "checks of the proposed structures with the learned potential PET-MAD and D3(BJ) (155 atoms): 52 s on 8 vCPUs (AMD EPYC).", "search for adsorbed complexes with the learned potential PET-MAD and D3(BJ) (155 atoms): 1,032 s on 16 vCPUs (AMD EPYC).", "single points of a molecule or a capped cluster in HSE06-D3(BJ), ωB97M-V, r²SCAN+rVV10, in a triple-zeta basis, in PySCF, 6 runs (26 to 28 atoms): 210 to 466 s each on 16 vCPUs (AMD EPYC, Intel Xeon).", "single points of a molecule or a capped cluster in HSE06-D3(BJ), ωB97M-V, r²SCAN+rVV10, in a triple-zeta basis, in PySCF, 3 runs (2 to 23 atoms): 6 to 259 s each on 8 vCPUs (AMD EPYC, Intel Xeon)."]}